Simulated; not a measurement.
{"material": "amorphous SiO₂/largely crystalline HfO₂ with an oxide layer of 75% Ba and 25% Y", "family": "dipole layers between amorphous silica and largely crystalline hafnia", "design": {"dopant": "Ba", "codopant": "Y", "share": 25}, "added_cations_1e14_per_cm2": {"Ba": 5.44, "Y": 1.81}, "method": "Learned potentials made this structure. NEP89 quenched the two films, and PET-MAD relaxed them, and then, with every mass set to 25 u, melted the middle of the stack at 5000 K, held it at 3200 K for 4.5 ps, cooled it to 1400 K in 9 ps and then to 100 K, and relaxed it. r²SCAN at 500 eV (PAW, Γ point, dipole correction) then relaxed it for up to 12 steps, towards 0.12 eV/Å. Atoms tagged 0 stayed where the potentials put them, and those tagged 2 moved as one body. The undoped stacks' and crystalline oxides' values were calculated beforehand in the DFT code, with the same PAW files. A threshold shift is the vacuum step of a blank, which is the same stack with a layer of HfO₂, less this stack's.", "check_against_measurements": "This method missed its check: for six elements, differences between mean shifts were 0.32 V off, where 0.25 was allowed and predicting no change gives 0.44. That supports a large change's direction, and not its size. The other quantities are unchecked. No measured shift was compared for Ba. Measured with Y alone, in other stacks: −0.14 V for 0.1 nm of its oxide, and −0.22 V for 0.7 nm (Zheng et al., IEEE Transactions on Electron Devices, 2022).", "limits": "There is no silicon channel, gate metal or fixed charge, and the layer was put at the interface by hand. The potentials have no explicit long-range electrostatics. PET-MAD's energies favour large dipoles more than r²SCAN's do, so it probably exaggerates differences between layers. The slab's free faces can set its gap. The melt's height is fixed by an assumed volume for each oxide, which the added thickness mostly repeats.", "note": "This is one small glass. Its step scatters from glass to glass by 0.6 to 1.2 V, depending on the layer, so only the mean of many is a prediction. A state's shares are as the DFT code divides it among the atoms, and another division would give other shares.", "zero_of_the_shifts": "The blank only adds HfO₂ to HfO₂, which should shift nothing, yet its vacuum step lies 0.26 ± 0.05 V from that of the stack with no layer, for an unknown cause. So the zero of these shifts is unsure by about that much, and those from the blank were mostly more negative than the measured ones.", "threshold_shift_of_all_cells_V": {"mean": -1.22, "standard_error": 0.086, "cells": 128, "mean_from_the_stack_with_no_layer": -0.955}, "r2SCAN": {"vacuum_step_hafnia_less_silica_eV": 1.56, "slab_gap_eV": 2.829, "highest_filled_state_shares": {"Si": 0.0, "O": 0.95, "Hf": 0.05, "Ba": 0.0, "Y": 0.0}, "lowest_empty_state_shares": {"Si": 0.24, "O": 0.71, "Hf": 0.01, "Ba": 0.04, "Y": 0.0}, "threshold_shift_V": -3.04, "largest_force_left_eV_per_angstrom": 0.087, "dopants": {"Ba": {"effective_coordination_number": 5.73, "oxygen_bond_angstrom": 2.694, "share_of_its_oxygens_on_Si": 0.61, "share_of_its_oxygens_on_Hf": 0.61}, "Y": {"effective_coordination_number": 4.82, "oxygen_bond_angstrom": 2.24, "share_of_its_oxygens_on_Si": 0.2, "share_of_its_oxygens_on_Hf": 0.9}}, "Si_O_Si_bridges": 42, "oxygens_on_one_Si": 13, "O_O_bonds": 0}, "structure_from_the_learned_potentials": {"cell_angstrom": [10.5, 10.5, 30.0], "elements": "Si O Si O O O O O O Si O O Si O O O Si O O O Si O O O Si O O O O O Si O Si Si Si Si Si Si O O O O O Si Si O O O Si O O Si O Si Si O O Si O Si O O O O Si O O O O O Si O O Hf O O O O O O O O Hf Hf O Hf O O Hf O O O O O O O O O Hf Hf Hf Hf Hf Hf Hf O Hf O O O O O Hf Hf Hf Hf O O O Hf O O O Hf O O O Hf O O O O O Hf Hf O O O O Hf O Hf O O Ba Ba O O Ba Ba O O O Ba O O Y O Y O Ba", "tags": "00101001100001000111111100000101000011100011011011010110011001000110111021122122111211212121211222121211122111121121221122221122221212211212122111111111111111111", "positions_angstrom": [[4.132, 8.754, 6.165], [2.688, 8.373, 5.464], [8.967, 10.341, 12.33], [7.721, 10.191, 6.526], [8.446, 10.32, 13.841], [3.812, 10.216, 6.773], [1.936, 1.716, 6.284], [3.789, 2.927, 10.463], [3.262, 8.607, 12.346], [5.612, 3.394, 6.877], [0.353, 2.418, 8.374], [10.269, 0.332, 6.88], [8.254, 7.881, 8.701], [9.316, 2.751, 10.552], [8.756, 3.938, 8.136], [3.432, 5.638, 8.584], [9.342, 2.672, 8.967], [3.296, 0.136, 10.69], [0.869, 4.011, 11.178], [7.767, 5.095, 14.837], [2.272, 4.885, 14.41], [5.986, 4.305, 10.928], [5.514, 9.478, 11.076], [1.527, 6.447, 10.382], [0.407, 1.832, 6.835], [3.043, 1.366, 8.553], [9.001, 9.326, 8.684], [4.945, 4.82, 6.454], [0.233, 7.231, 5.785], [5.644, 0.924, 12.948], [9.237, 6.753, 6.223], [3.435, 8.129, 9.794], [8.638, 3.799, 6.509], [2.546, 6.866, 9.208], [3.883, 5.871, 7.028], [1.753, 7.31, 6.311], [0.958, 5.52, 11.637], [6.128, 0.479, 11.494], [1.421, 1.731, 10.718], [9.83, 2.774, 6.008], [2.514, 5.866, 6.133], [5.71, 3.415, 8.481], [10.036, 2.983, 13.004], [8.436, 0.762, 15.164], [7.04, 8.724, 6.307], [1.63, 5.731, 15.639], [7.734, 0.178, 11.382], [8.46, 1.379, 8.489], [5.388, 3.152, 10.061], [10.223, 0.765, 11.972], [4.424, 7.41, 7.053], [8.825, 7.339, 11.799], [5.634, 8.903, 5.503], [8.052, 6.674, 14.766], [0.156, 2.505, 11.537], [9.16, 6.843, 7.846], [8.917, 5.226, 5.796], [2.924, 1.629, 10.138], [8.18, 7.393, 10.269], [3.354, 1.25, 6.985], [6.888, 8.104, 7.829], [9.967, 6.19, 11.868], [7.098, 3.296, 6.212], [4.581, 2.198, 6.473], [8.854, 0.055, 7.639], [6.974, 7.484, 15.669], [5.962, 1.63, 10.36], [1.863, 7.658, 7.93], [9.572, 6.999, 15.291], [7.856, 7.093, 13.092], [3.916, 9.134, 11.024], [8.114, 7.74, 5.561], [9.245, 1.616, 24.482], [3.512, 9.26, 17.214], [4.056, 7.496, 16.287], [6.436, 1.613, 24.532], [9.246, 5.118, 24.48], [8.15, 10.396, 18.73], [1.506, 3.364, 22.721], [4.001, 8.614, 24.483], [10.059, 0.919, 15.559], [8.197, 1.611, 20.922], [10.382, 5.871, 16.814], [0.04, 10.362, 24.109], [7.983, 3.359, 18.572], [3.984, 2.472, 19.302], [3.996, 1.62, 24.478], [5.822, 1.579, 19.556], [7.873, 1.615, 23.01], [3.536, 0.518, 18.531], [4.037, 6.863, 22.524], [2.484, 8.575, 20.849], [9.252, 8.616, 24.483], [5.826, 2.066, 16.821], [3.176, 3.678, 17.914], [3.993, 5.118, 24.484], [6.435, 5.114, 24.534], [4.031, 3.371, 22.524], [7.059, 3.192, 20.243], [5.29, 6.864, 24.109], [6.437, 0.498, 17.936], [2.624, 5.116, 23.008], [9.103, 10.177, 20.439], [10.301, 2.804, 14.962], [1.483, 6.891, 19.975], [6.756, 3.365, 22.72], [0.043, 6.865, 24.105], [9.056, 6.681, 18.029], [3.79, 4.789, 14.924], [10.22, 8.372, 19.93], [5.504, 9.239, 17.734], [9.282, 3.363, 22.526], [5.914, 7.156, 17.486], [8.679, 6.85, 20.104], [7.873, 5.115, 23.009], [2.127, 10.321, 19.91], [9.285, 10.363, 22.525], [1.186, 5.115, 24.531], [7.741, 5.064, 20.896], [3.391, 5.515, 17.052], [1.186, 1.614, 24.536], [6.442, 8.616, 24.535], [6.759, 10.364, 22.717], [5.285, 3.365, 24.107], [10.408, 5.753, 20.277], [2.656, 1.745, 20.675], [6.761, 6.866, 22.723], [5.293, 10.363, 24.108], [1.509, 10.365, 22.721], [4.036, 10.361, 22.526], [2.663, 5.469, 20.805], [9.286, 6.866, 22.523], [4.077, 6.747, 18.65], [2.628, 8.616, 23.009], [2.622, 1.615, 23.01], [0.309, 0.551, 19.742], [5.187, 3.994, 19.994], [1.512, 6.866, 22.715], [9.868, 4.004, 16.475], [0.036, 3.363, 24.109], [9.519, 8.817, 11.969], [7.877, 8.615, 23.01], [1.192, 8.613, 24.532], [7.913, 8.596, 20.948], [7.502, 3.731, 12.634], [0.888, 9.567, 10.253], [1.829, 9.071, 18.256], [8.114, 2.342, 14.933], [5.066, 8.699, 14.104], [4.114, 2.015, 14.886], [1.498, 6.184, 18.044], [6.686, 6.891, 19.273], [5.532, 5.24, 17.014], [9.924, 9.22, 17.255], [7.568, 10.496, 16.224], [1.686, 3.339, 14.525], [7.169, 3.79, 16.646], [1.869, 5.587, 12.98], [4.922, 6.084, 20.525], [3.446, 10.217, 15.578], [0.194, 3.249, 20.264]]}, "structure_after_r2SCAN": {"cell_angstrom": [10.5, 10.5, 30.0], "elements": "Si O Si O O O O O O Si O O Si O O O Si O O O Si O O O Si O O O O O Si O Si Si Si Si Si Si O O O O O Si Si O O O Si O O Si O Si Si O O Si O Si O O O O Si O O O O O Si O O Hf O O O O O O O O Hf Hf O Hf O O Hf O O O O O O O O O Hf Hf Hf Hf Hf Hf Hf O Hf O O O O O Hf Hf Hf Hf O O O Hf O O O Hf O O O Hf O O O O O Hf Hf O O O O Hf O Hf O O Ba Ba O O Ba Ba O O O Ba O O Y O Y O Ba", "tags": "00101001100001000111111100000101000011100011011011010110011001000110111021122122111211212121211222121211122111121121221122221122221212211212122111111111111111111", "positions_angstrom": [[4.132, 8.754, 6.165], [2.688, 8.373, 5.464], [9.065, 10.332, 12.247], [7.721, 10.191, 6.526], [8.577, 10.397, 13.757], [3.812, 10.216, 6.773], [1.936, 1.716, 6.284], [3.92, 2.883, 10.487], [3.362, 8.573, 12.317], [5.612, 3.394, 6.877], [0.353, 2.418, 8.374], [10.269, 0.332, 6.88], [8.254, 7.881, 8.701], [9.355, 2.765, 10.545], [8.756, 3.938, 8.136], [3.432, 5.638, 8.584], [9.342, 2.672, 8.967], [3.379, 0.11, 10.664], [0.906, 4.036, 11.027], [8.005, 5.21, 14.83], [2.486, 4.924, 14.308], [6.172, 4.172, 10.931], [5.588, 9.423, 10.981], [1.504, 6.497, 10.357], [0.407, 1.832, 6.835], [3.043, 1.366, 8.553], [9.001, 9.326, 8.684], [4.945, 4.82, 6.454], [0.233, 7.231, 5.785], [5.786, 0.901, 12.832], [9.237, 6.753, 6.223], [3.464, 8.122, 9.753], [8.638, 3.799, 6.509], [2.546, 6.866, 9.208], [3.883, 5.871, 7.028], [1.753, 7.31, 6.311], [0.992, 5.51, 11.592], [6.24, 0.409, 11.394], [1.538, 1.752, 10.733], [9.83, 2.774, 6.008], [2.514, 5.866, 6.133], [5.71, 3.415, 8.481], [10.253, 2.996, 12.976], [8.63, 0.826, 15.095], [7.04, 8.724, 6.307], [1.868, 5.793, 15.526], [7.828, 0.044, 11.266], [8.46, 1.379, 8.489], [5.512, 3.063, 10.062], [10.274, 0.79, 11.839], [4.424, 7.41, 7.053], [8.919, 7.361, 11.778], [5.634, 8.903, 5.503], [8.271, 6.791, 14.751], [0.243, 2.526, 11.482], [9.16, 6.843, 7.846], [8.917, 5.226, 5.796], [3.026, 1.614, 10.148], [8.217, 7.397, 10.265], [3.354, 1.25, 6.985], [6.888, 8.104, 7.829], [9.989, 6.142, 11.852], [7.098, 3.296, 6.212], [4.581, 2.198, 6.473], [8.854, 0.055, 7.639], [7.213, 7.621, 15.639], [6.033, 1.505, 10.206], [1.863, 7.658, 7.93], [9.812, 7.106, 15.192], [7.963, 7.184, 13.078], [3.991, 9.101, 10.994], [8.114, 7.74, 5.561], [9.514, 1.72, 24.39], [3.755, 9.402, 17.108], [4.274, 7.612, 16.212], [6.705, 1.717, 24.44], [9.515, 5.222, 24.388], [8.406, 10.509, 18.635], [1.775, 3.468, 22.628], [4.27, 8.718, 24.391], [10.261, 0.931, 15.475], [8.457, 1.704, 20.826], [10.634, 5.948, 16.72], [0.309, 10.466, 24.017], [8.263, 3.456, 18.537], [4.247, 2.59, 19.198], [4.265, 1.724, 24.386], [6.066, 1.676, 19.505], [8.142, 1.719, 22.917], [3.801, 0.648, 18.402], [4.306, 6.967, 22.431], [2.73, 8.68, 20.742], [9.521, 8.72, 24.39], [6.093, 2.191, 16.799], [3.442, 3.765, 17.752], [4.262, 5.222, 24.392], [6.704, 5.218, 24.441], [4.3, 3.475, 22.431], [7.307, 3.294, 20.194], [5.559, 6.968, 24.017], [6.675, 0.585, 17.903], [2.894, 5.22, 22.915], [9.348, 10.292, 20.359], [10.56, 2.822, 14.942], [1.746, 6.981, 19.888], [7.025, 3.469, 22.627], [0.312, 6.969, 24.012], [9.292, 6.727, 17.917], [4.03, 4.891, 14.724], [10.453, 8.456, 19.795], [5.728, 9.334, 17.684], [9.551, 3.467, 22.433], [6.137, 7.262, 17.44], [8.937, 6.946, 20.021], [8.142, 5.219, 22.916], [2.398, 10.432, 19.815], [9.554, 10.467, 22.433], [1.456, 5.219, 24.438], [7.986, 5.17, 20.807], [3.634, 5.623, 16.951], [1.455, 1.718, 24.444], [6.711, 8.72, 24.442], [7.028, 10.468, 22.625], [5.555, 3.469, 24.015], [10.666, 5.848, 20.165], [2.926, 1.856, 20.562], [7.03, 6.97, 22.63], [5.562, 10.467, 24.015], [1.778, 10.469, 22.628], [4.305, 10.465, 22.434], [2.926, 5.57, 20.698], [9.555, 6.97, 22.43], [4.333, 6.804, 18.559], [2.898, 8.72, 22.917], [2.891, 1.719, 22.918], [0.575, 0.63, 19.662], [5.452, 4.106, 19.861], [1.781, 6.97, 22.623], [10.13, 4.065, 16.397], [0.305, 3.467, 24.017], [9.67, 8.813, 11.913], [8.147, 8.719, 22.918], [1.462, 8.717, 24.44], [8.178, 8.705, 20.85], [7.729, 3.864, 12.692], [0.973, 9.608, 10.193], [2.085, 9.196, 18.152], [8.352, 2.419, 14.878], [5.248, 8.71, 14.042], [4.403, 2.139, 14.882], [1.742, 6.281, 17.93], [6.941, 6.996, 19.196], [5.774, 5.354, 16.886], [10.166, 9.288, 17.211], [7.748, 10.582, 16.15], [1.928, 3.369, 14.476], [7.431, 3.907, 16.651], [1.955, 5.564, 12.881], [5.19, 6.183, 20.462], [3.714, 10.322, 15.449], [0.455, 3.341, 20.207]]}, "run_times": ["melt and quench of 2 cells with the learned potential PET-MAD, 64 runs (161 atoms): 1,936 to 6,638 s each on 4 vCPUs (AMD EPYC, Intel Xeon).", "r²SCAN relaxation, 128 runs (161 atoms): 107 to 960 s each on 16 vCPUs (AMD EPYC, Intel Xeon).", "HSE06 single point, 4 runs (161 atoms): 423 to 945 s each on 16 vCPUs (AMD EPYC, Intel Xeon)."]}